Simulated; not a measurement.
{"formula": "VWRu2", "space_group": "P4/mmm", "property": "electric field gradients and quadrupole couplings", "method": {"name": "r²SCAN", "program": "dft", "known_error": "In our tests on 74 crystals, 83 quadrupole couplings of various elements lay typically 10% from the measured ones, and within 25% four times in five, though small ones can be far off."}, "notes": ["The gradients are for atoms at rest. Vzz is the tensor's principal value of largest size. A coupling is the size of eQVzz/h, for the isotope's tabulated quadrupole moment Q (Stone, IAEA, INDC(NDS)-0833, 2021).", "Spin–orbit coupling is left out, which can move the gradients at and beside W. In our tests it moved some heavy elements' by next to nothing, and Bi's in Bi₂Se₃ by over half.", "We haven't compared a gradient at W with measurement, so the known error doesn't cover it."], "caution": "Some of these results are doubtful; see the notes after them.", "structure": {"cell": {"a": 2.871, "c": 6.827}, "sites": [["V", "1a", 0, 0, 0], ["W", "1b", 0, 0, 0.5], ["Ru", "2h", 0.5, 0.5, 0.2187]], "relaxed_in": "r²SCAN", "starting_structure": "a calculated one from the Alexandria database"}, "values": {"sites": {"V": {"Vzz_1e21_V_per_m2": 2.18, "asymmetry": 0.0, "Vzz_axis": "along c", "isotope": "51V", "quadrupole_coupling_size_MHz": 2.75, "highest_NQR_line_MHz": 0.588}, "W": {"Vzz_1e21_V_per_m2": 3.04, "asymmetry": 0.0}, "Ru": {"Vzz_1e21_V_per_m2": -1.22, "asymmetry": 0.0, "isotope": "101Ru", "quadrupole_coupling_size_MHz": 13.6, "highest_NQR_line_MHz": 4.08}}}, "ground_state": {"method": "r²SCAN", "program": "dft", "energy_above_hull_meV_per_atom": 88, "magnetic_order": "none"}, "notes_on_the_results": {"notes": ["By Löwdin's projections, V's d orbitals hold 3.82 electrons, and dxy + dx²−y² − (dxz + dyz)/2 − dz² is +0.10, with z along the axis of Vzz. These counts move charge from anions to cations, so they compare only between sites with like neighbours, and to about 0.03 electron. A positive imbalance makes Vzz more positive, but uneven p orbitals, which aren't counted, often outweigh it.", "At W and Ru, a coarser mesh of k-points may change the gradient by up to a quarter, or by 0.04 × 10²¹ V/m² where it is small."]}, "run_times": {"this_property": ["r²SCAN single point with electric field gradients (4 atoms, 17,248 k-points): 20 s on 16 vCPUs (AMD EPYC).", "r²SCAN single point with electric field gradients (4 atoms, 7,056 k-points): 40 s on 4 vCPUs (Intel Xeon).", "r²SCAN single point (4 atoms, 3,584 k-points): 27 s on 4 vCPUs (Intel Xeon).", "Together these used 9.8 vCPU-minutes."]}}